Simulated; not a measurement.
{"film": "amorphous Sn–Zn oxide (Sn:Zn = 1:2)", "atoms_in_a_cell": {"Sn": 22, "Zn": 44, "O": 88}, "method": "Plane-wave PAW calculations in our DFT code, on periodic amorphous cells of 52 to 72 metal atoms, which a learned potential quenched and r²SCAN relaxed. The other methods are single points there, and the nuclei are at rest. DD-PBE0 has 1/ε∞ of exact exchange, and HISS is a double range-separated hybrid. DD-RSH-CAM has Thomas and Fermi's range here, counting any filled outer d shells, which isn't fitted to ε(q) as the published method's is. In the gaps that share is 0.269 and that range 1.29 Å⁻¹, while for ε∞ DD-PBE0's share is 1.11 over r²SCAN's ε∞ of the cell. The structures are from the one k-point (¼, ¼, ¼), and the levels and masses from a 2×2×2 mesh that includes Γ. Permittivities are by perturbation theory, with the field on a shifted 2×2×2 mesh in r²SCAN, and at that one k-point in DD-PBE0, which lowered a hybrid's ε∞ by 1% in a cell of InGaZnO₄. The middle of the smooth cutoff is at 540 eV, or 510 in the hybrids and 570 in TASK, and the ageing's trials were at 330.", "film's_making": "The film is modelled by 6 cubic and periodic cells of 154 atoms, with no surface and no hydrogen of their own. They're fully oxidised (Sn at +4, Zn at +2), so no cation dopes them, and they have no carriers. A learned potential cooled each from a melt, at 30 K/ps from 1,900 to 700 K, at no pressure. Its cations began mixed at random, and cells so small can't show whether they would separate. 1 more of this film's cells was dropped for beginning to crystallise. r²SCAN relaxed the cells to zero pressure, though a cube keeps a shear stress, mostly of 1 to 2 GPa, and aged them: it put a vacancy (neutral, and +2) or a proton at each O, or a hydride beside each metal atom, relaxed, undid that and relaxed again, and kept forms that were over 0.04 eV lower with no O–O or metal–metal bond. A wider search can still find lower ones. A sputtered or ALD film isn't made so, and its structure may differ.", "definitions": "The gap is from the highest filled level to the lowest empty one. The former is a localised tail state, so it isn't a Tauc gap. An edge's zero is the electrostatic potential within 0.5 Å of the O nuclei, less the free atom's, as a mean. It depends on the PAW datasets, so only changes between films in one method mean anything. Those aren't band offsets, since the zero moves with O's neighbours, as a core level does. The mass is the mean of three at the conduction band's minimum, with no carriers. The ions' part is harmonic and at fixed strain, and one soft mode can raise it greatly, so a film's is its cells' median. A metal atom is bonded to each O within 2.6 Å for Sn and 2.5 Å for Zn. The number of atoms that a state is spread over is the inverse of the sum of their shares' squares. Bragg strength is the mean of the three largest |⟨exp(ik·r)⟩|², and crystal-like atoms are counted by Steinhardt's q₆, each for the more ordered of the cations and the anions. A cell that passed 0.35 or 25% was dropped.", "known_errors": "The following tests are of the same methods in amorphous In–Ga–Zn oxides, and not in this film. In one cell of InGaZnO₄, Γ alone gave gaps within 0.05 eV (1.1%) of this mesh's in r²SCAN, TASK, HSE06, PBE0, DD-RSH-CAM and G₀W₀, and finer meshes raised r²SCAN's ε∞ by 0.4%. G₀W₀'s gap there, at Γ, was 21% wider from HSE06 than from r²SCAN. Before any ageing, eight cells of InGaZnO₄ that were three times as large had mean gaps at Γ 11 ± 4% narrower in r²SCAN and 7 ± 2% in HSE06 than eight of 168 atoms (with standard errors). So the gap isn't converged in size, probably since a larger cell holds a deeper tail state. In r²SCAN those cells were 1.3 ± 0.8% denser, and their mean bonds 0.1 to 0.2% longer. For ten cells drawn at random across the films, r²SCAN in VASP (at 600 eV, with its own PAW datasets) gave gaps at Γ 1.2 to 2.7% narrower than our DFT code's, and pressures of 0.8 to 1.1 GPa, which our DFT code's stiffnesses turn into 0.8 to 1.2% more volume. With harder datasets, at 750 eV and Γ alone, one of them had −0.6 GPa.", "lab_check": "Measured amorphous oxides with Sn, Si or Mg were compared with the nearest of our films, or with a mean of two. Films with W, Al, Hf or any other added cation weren't checked, nor were any masses, edges or permittivities. Four densities, of In–Si and In–Sn oxides, were 7.2% off in r²SCAN (root mean square), and their changes by 60% of the measured ones, which misses our bars of 5 and 50%. In–Si's three were 5 to 9% too high and In–Sn's 4% too low, but they were measured in different ways. With no bar set, ours were 16 and 21% denser than an ALD Sn–Zn oxide and SnO₂ from solution. The peaks of nine In–O, Sn–O and Zn–O bond lengths were 0.8% off (root mean square), within our bar of 2%. Against six measured gaps of oxides with Sn or Mg, HSE06's were 17 to 45% too narrow (31% on average), which misses our bar of 15%, r²SCAN's 63% and TASK's 36%, while DD-RSH-CAM's were on average 18% too wide. HISS's and DD-PBE0's were 12 and 15% off, either way (root mean squares). No method gave the changes from film to film better than guessing none, though the papers' ways of reading a gap differ by about as much as their films do. A measured gap is an extrapolated onset, which leaves out the tail states that set these.", "cell": 6, "structure_in_r²SCAN": {"cube's_side_Å": 12.4159, "positions_Å": ["Sn 2.533 2.656 5.804", "Sn 2.309 10.726 11.558", "Sn 11.012 10.982 6.656", "Sn 0.471 6.581 8.623", "Sn 8.808 2.746 6.195", "Sn 0.765 6.297 4.921", "Sn 11.269 4.051 1.406", "Sn 0.499 12.238 4.362", "Sn 9.178 2.287 11.995", "Sn 6.786 4.402 4.410", "Sn 7.977 3.676 9.243", "Sn 3.275 7.776 9.472", "Sn 5.120 8.592 7.008", "Sn 2.250 7.585 1.567", "Sn 2.398 4.223 0.307", "Sn 1.949 10.855 2.127", "Sn 5.165 12.066 0.633", "Sn 8.091 6.346 7.467", "Sn 11.880 3.619 10.557", "Sn 4.321 5.619 6.150", "Sn 4.589 11.713 6.386", "Sn 4.947 8.900 0.130", "Zn 8.713 2.488 2.954", "Zn 9.964 8.156 9.925", "Zn 8.551 11.887 1.311", "Zn 11.666 2.828 4.502", "Zn 1.658 9.514 6.781", "Zn 8.898 8.632 0.226", "Zn 4.785 5.876 12.207", "Zn 4.001 0.639 3.702", "Zn 11.231 7.306 2.168", "Zn 7.341 7.248 4.763", "Zn 3.076 1.468 11.460", "Zn 4.875 2.818 1.800", "Zn 6.437 10.482 3.352", "Zn 4.941 10.970 9.454", "Zn 11.165 0.917 1.546", "Zn 2.769 4.149 9.714", "Zn 9.241 9.414 3.560", "Zn 11.547 10.082 1.353", "Zn 7.487 10.356 10.953", "Zn 0.218 6.868 11.853", "Zn 7.190 6.833 10.997", "Zn 10.391 11.383 11.311", "Zn 2.934 4.648 3.392", "Zn 5.184 6.152 2.652", "Zn 0.237 0.281 9.908", "Zn 9.212 12.012 4.546", "Zn 12.273 9.117 4.448", "Zn 10.152 5.624 4.325", "Zn 5.234 2.961 10.611", "Zn 10.078 1.070 9.010", "Zn 7.553 4.878 1.477", "Zn 2.834 1.029 8.620", "Zn 6.956 0.667 10.829", "Zn 9.589 5.373 11.651", "Zn 0.162 9.502 9.453", "Zn 1.645 2.098 2.274", "Zn 12.286 1.639 7.221", "Zn 10.563 7.931 6.591", "Zn 7.537 12.174 7.840", "Zn 7.825 9.734 6.242", "Zn 11.209 4.609 7.017", "Zn 3.203 8.659 4.588", "Zn 6.613 0.950 5.005", "Zn 5.492 2.486 7.309", "O 2.188 5.986 9.530", "O 2.836 2.746 3.772", "O 0.433 0.661 2.475", "O 2.904 2.314 0.773", "O 5.104 1.114 11.627", "O 4.407 7.326 1.419", "O 12.014 4.763 8.863", "O 11.008 12.320 5.021", "O 6.082 0.658 6.939", "O 9.633 7.364 8.239", "O 9.362 0.637 10.781", "O 11.565 5.149 11.985", "O 2.915 9.109 0.323", "O 6.898 8.700 11.929", "O 11.240 2.459 12.386", "O 7.076 6.059 3.185", "O 6.727 2.875 5.735", "O 10.422 9.501 5.246", "O 11.364 0.066 7.929", "O 3.533 2.401 9.706", "O 0.707 1.696 5.200", "O 0.793 10.748 0.508", "O 10.791 2.614 2.796", "O 9.959 8.838 1.832", "O 0.607 10.954 5.982", "O 4.002 4.356 11.370", "O 4.544 7.471 11.043", "O 4.607 9.144 8.852", "O 5.523 11.843 4.484", "O 9.151 7.131 11.429", "O 0.105 10.505 3.141", "O 2.297 5.111 5.615", "O 7.531 5.717 9.368", "O 12.049 6.472 6.805", "O 9.164 4.064 0.655", "O 3.674 0.985 5.665", "O 2.452 11.871 3.760", "O 9.104 6.718 5.633", "O 6.081 3.345 8.882", "O 11.613 7.298 4.084", "O 4.568 10.663 11.397", "O 6.821 3.378 2.630", "O 6.070 10.400 6.870", "O 10.462 11.642 0.850", "O 7.413 2.600 11.001", "O 3.112 11.874 0.789", "O 8.526 1.844 8.070", "O 7.097 8.072 7.096", "O 8.497 1.359 4.677", "O 1.996 6.194 0.106", "O 1.676 2.230 7.582", "O 6.665 5.691 0.042", "O 8.891 11.310 6.653", "O 4.656 7.540 5.258", "O 3.568 9.891 6.142", "O 11.827 1.949 9.501", "O 1.742 8.068 8.057", "O 12.044 11.028 10.451", "O 9.344 9.753 10.992", "O 11.523 9.408 7.788", "O 1.367 3.579 11.079", "O 4.038 4.581 1.673", "O 5.161 0.976 2.188", "O 10.459 5.587 2.356", "O 3.779 11.887 8.211", "O 2.088 0.064 10.517", "O 1.411 8.190 5.290", "O 12.003 7.604 10.136", "O 1.980 6.322 3.171", "O 8.837 4.033 4.538", "O 6.850 11.591 9.567", "O 9.720 3.730 10.398", "O 8.331 11.180 3.086", "O 7.450 9.099 4.380", "O 0.858 3.889 1.704", "O 8.848 1.399 1.333", "O 2.023 9.340 10.181", "O 11.894 4.706 4.920", "O 5.432 10.278 1.661", "O 4.074 3.665 6.726", "O 6.544 5.634 6.103", "O 0.244 7.986 1.078", "O 10.820 2.753 6.393", "O 4.785 4.953 4.245", "O 8.923 4.412 7.491", "O 4.339 6.791 7.798", "O 7.130 11.790 12.402", "O 2.596 9.112 2.868"], "greatest_shear_stress_from_being_held_cubic_GPa": 1.2}, "network_in_r²SCAN": {"percent_of_atoms_by_their_number_of_bonds": {"Sn": {"5": 9, "6": 91}, "Zn": {"4": 68, "5": 32}, "O": {"3": 38, "4": 61, "5": 1}}, "bonds'_quartiles_Å": {"Sn–O": [2.037, 2.077, 2.122], "Zn–O": [1.951, 1.997, 2.066]}, "percent_of_linked_polyhedra_that_share": {"a corner": 76, "an edge": 24, "a face": 0}, "radius_of_a_cell's_widest_void_to_the_nuclei_Å": 2.5, "Bragg_strength": 0.22, "percent_of_crystal-like_atoms": 8, "mean_Bader_charges_e": {"Sn": 2.54, "Zn": 1.32, "O": -1.29}}, "edge_states_in_HSE06": {"highest_filled": {"atoms_that_it_is_spread_over": 8, "percent_on": {"Sn": 1, "Zn": 16, "O": 83}}, "lowest_empty": {"atoms_that_it_is_spread_over": 142, "percent_on": {"Sn": 20, "Zn": 30, "O": 50}}}, "warnings_on_these_values": ["permittivities: soft_polar_mode", "DD-PBE0's ε∞: coarse_field_mesh"], "values": {"gap, in eV": {"r²SCAN": 1.21, "TASK": 2.09, "HSE06": 2.34, "HISS": 3.26, "DD-PBE0": 3.22, "DD-RSH-CAM": 4.04}, "valence edge against a reference at the O atoms, in eV": {"r²SCAN": -9.98, "TASK": -10.44, "HSE06": -10.81, "HISS": -11.82, "DD-PBE0": -11.36, "DD-RSH-CAM": -12.19}, "conduction edge against a reference at the O atoms, in eV": {"r²SCAN": -8.77, "TASK": -8.35, "HSE06": -8.47, "HISS": -8.56, "DD-PBE0": -8.14, "DD-RSH-CAM": -8.15}, "electron's effective mass, in m₀": {"r²SCAN": 0.227, "TASK": 0.281, "HSE06": 0.254}, "optical permittivity ε∞": {"r²SCAN": 4.19, "DD-PBE0": 3.7}, "ions' part of the static permittivity": {"r²SCAN": 11.0}, "density, in g/cm³": {"r²SCAN": 5.98}, "mean Sn–O bond, in Å": {"r²SCAN": 2.086}, "mean Zn–O bond, in Å": {"r²SCAN": 2.03}, "mean number of bonds of Sn": {"r²SCAN": 5.91}, "mean number of bonds of Zn": {"r²SCAN": 4.32}, "mean number of bonds of O": {"r²SCAN": 3.64}}, "ageing_in_r²SCAN": {"trials": 1284, "distinct_lower_forms_found,_summed_over_their_rounds": 8, "lower_forms_taken": 5, "each_cell's_fall_in_energy_eV": [0.64], "like_trials_afterwards_at_random_sites": 24, "falls_of_over_0.04_eV_in_those": []}, "note_on_the_runs": "A run of the ageing, or of its test, holds up to about 50 relaxations, of which only the longest gives the steps and atoms below. A figure in a warning there is one run's.", "run_times": ["anneals by molecular dynamics, and relaxations with a learned potential, and not DFT, 3 runs (154 atoms): 71 to 653 s each on one shared H100.", "r²SCAN relaxation of the atoms and the volume, in our DFT code, 6 runs (154 atoms): 31 to 176 s each on 16 vCPUs (Intel Xeon).", "rough r²SCAN relaxations that age the cell, in our DFT code, 430 runs (153 to 155 atoms): 72 to 2,254 s each on 8 vCPUs (AMD EPYC, Intel Xeon).", "r²SCAN relaxations of the ageing's lower forms, in our DFT code, 5 runs (154 atoms): 29 to 197 s each on 16 vCPUs (AMD EPYC, Intel Xeon).", "permittivities by perturbation theory, in r²SCAN and then DD-PBE0, in our DFT code (154 atoms): 70 s on one H100.", "single points in r²SCAN, TASK, HSE06, HISS, DD-PBE0, DD-RSH-CAM, with the search for lower states, in our DFT code (154 atoms): 161 s on one H100.", "effective masses by perturbation theory, in r²SCAN, TASK and HSE06, in our DFT code (154 atoms): 23 s on one H100.", "r²SCAN relaxations that test the cell's ageing, in our DFT code (155 atoms): 2,034 s on 16 vCPUs (AMD EPYC)."]}